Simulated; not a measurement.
{"formula": "Zr2Se", "space_group": "P4/nmm", "property": "magnetic ground state among collinear orders", "method": {"name": "r²SCAN", "program": "dft", "known_error": "On metals with no moment on V to Ni or in an f shell in our tests, it told rightly whether a magnet has a net moment or is an antiferromagnet in 4 of 7, gave moments to 7 of 18 that have no magnetic order, and made weak magnets' moments several times too large. Its competing phases and elements may have used any of our builds. Put on one zero, their energies agreed within 0.13 meV per atom in nine of ten, but about one magnetic run in fifty ended in another state."}, "notes": ["The moments are spins alone, and a site's is that within a sphere whose radius is about 0.4 of its atom's shortest bond.", "A label such as Zr1 counts that element's sites, in the structure's order.", "The polarisation is averaged over about 0.1 eV.", "r²SCAN can give a metal moments that are too large, or that the real one lacks, and can choose the wrong order."], "caution": "Some of these results are doubtful; see the notes after them.", "structure": {"origin_choice": 2, "cell": {"a": 3.73, "c": 9.319}, "sites": [["Zr", "2c", 0.25, 0.25, 0.0753], ["Zr", "2c", 0.25, 0.25, 0.714], ["Se", "2c", 0.25, 0.25, 0.3774]], "relaxed_in": "r²SCAN", "starting_structure": "a calculated one from the Alexandria database"}, "values": {"magnetic_order": "ferromagnetic", "kind_of_order_is_decided_in_this_method": false, "net_moment_μB_per_formula_unit": 0.39, "magnetisation_T": 0.07, "site_moments_μB": {"Zr1": 0.25, "Zr2": -0.03}, "spin_polarisation_at_fermi_level_percent": 37, "list_of_orders": [{"order": "spins opposed in all of the Zr1–Zr1 pairs at 8.34 Å", "energy_meV_per_magnetic_atom": -2.4}, {"order": "parallel spins", "energy_meV_per_magnetic_atom": 0}, {"order": "no moments", "energy_meV_per_magnetic_atom": 25}]}, "ground_state": {"method": "r²SCAN", "program": "dft", "energy_above_hull_meV_per_atom": 72}, "notes_on_the_results": {"notes": ["By their coarse meshes of k-points, the list's energies can be several meV off.", "The crystal lies 72 meV per atom above another structure of this formula, a measured one (COD 2107069) in space group Pnnm.", "The magnetic order is undecided, since the lowest states are too close to rank with confidence. One of them has opposed spins and no net moment, and the values are for another.", "This is the lowest state found from seven collinear starts. The list's distances and energies, per magnetic atom, are from rougher runs with fewer k-points, on the structure relaxed from parallel spins. With the full k-points, and relaxed only where that promised a gain, the best other state lies 0.1 meV per magnetic atom higher. The atoms that count as magnetic here are half of the Zr."]}}